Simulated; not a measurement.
{"formula": "CaSbSe2F", "space_group": "P4/nmm", "property": "band gap", "method": {"name": "HSE06, without phonons or spin–orbit coupling, but for the values that name the coupling", "program": "dft", "known_error": "In our tests HSE06 closed several narrow gaps, of up to 0.3 eV, and an optical one of 0.75 eV. A zero can also be false where the real crystal has a lower symmetry."}, "notes": ["The calculation keeps the crystal's symmetry, so it could miss a gap that needs orbitals or charges to order, or atoms to pair.", "The change that spin–orbit coupling makes to the gap is from HSE06 made self-consistent with it.", "A gap that the coupling opens usually lies between inverted bands.", "The remaining notes are on the crystal's structure and ground state.", "The ground state's two gaps alone don't show whether spin–orbit coupling has inverted the bands."], "caution": "The crystal's structure or ground state is in some doubt; see the notes after the results.", "values": {"band_gap_eV": 0.0, "band_gap_with_spin_orbit_eV": 0.1}, "structure": {"origin_choice": 2, "cell": {"a": 3.983, "c": 14.131}, "sites": [["Ca", "2c", 0.25, 0.25, 0.0912], ["Sb", "2c", 0.25, 0.25, 0.6388], ["Se", "2c", 0.25, 0.25, 0.3888], ["Se", "2c", 0.25, 0.25, 0.8182], ["F", "2a", 0.75, 0.25, 0]], "relaxed_in": "r²SCAN+rVV10", "starting_structure": "a calculated one from the Alexandria database"}, "ground_state": {"method": "r²SCAN+rVV10", "program": "dft", "energy_above_hull_meV_per_atom": 22, "band_gap_eV": 0.0, "band_gap_with_spin_orbit_eV": 0.15, "magnetic_order": "none"}, "notes_on_the_results": {"notes": ["The bands touch, cross or nearly do, so any gap is under 0.05 eV.", "The band edges aren't followed once the gap has closed, so how far the bands overlap or have crossed is unknown.", "The remaining notes are on the crystal's structure and ground state.", "The ground state's bands, in r²SCAN+rVV10, touch or overlap only slightly, and that functional can close a real gap."]}, "run_times": {"this_property": ["HSE06 single point with band energies (10 atoms, 98 k-points, bands at 5 k-points): 40 s on 16 vCPUs (AMD EPYC).", "HSE06+SOC single point with band energies, 4 runs (10 atoms, 98 k-points): from 3.5 min (bands at 3 k-points) to 5.6 min (bands at 26 k-points) on 32 vCPUs (AMD EPYC), summing to 18 min.", "Together these used 9.7 vCPU-hours."]}}